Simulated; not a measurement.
{"formula": "Mg3Ag", "space_group": "P6_3cm", "property": "Bader charges", "method": {"name": "r²SCAN, with Bader's analysis of the density", "program": "our DFT code", "known_error": "In our tests on over 100 crystals, our DFT code's and VASP's mean charges of an element differed by 0.01 e in the median, and by about 0.3 e at most, in perchlorates, where our DFT code's match a calculation with all the electrons."}, "notes": ["A Bader charge is not an oxidation state: in a salt it's usually smaller, and in an alloy it also counts how the atoms share the space.", "Our own script averages the atoms' charges, and gives any maximum of the density on a bond between two like atoms of a non-metal or metalloid to those atoms.", "Electrons between the atoms, as in an electride, count as an atom's unless the density has a maximum there."], "values": {"mean_charges_e": {"Mg": 1.35, "Ag": -4.05}, "mean_basin_volumes_Å3": {"Mg": 9.0, "Ag": 55.6}}, "structure": {"cell": {"a": 8.165, "c": 8.575}, "sites": [["Mg", "2a", 0, 0, 0], ["Mg", "4b", "1/3", "2/3", 0.1322], ["Mg", "6c", 0.2814, 0, 0.2467], ["Mg", "6c", 0.3741, 0, 0.9053], ["Ag", "6c", 0.3289, 0, 0.5754]], "relaxed_in": "r²SCAN", "starting_structure": "a calculated one from the Alexandria database"}, "ground_state": {"method": "r²SCAN", "program": "our DFT code", "energy_above_hull_meV_per_atom": 5, "magnetic_order": "none"}, "run_times": {"this_property": ["Our DFT code, r²SCAN single point with Bader charges (24 atoms, 6×6×6 k-mesh): 21 s on 16 vCPUs (AMD EPYC)."]}}